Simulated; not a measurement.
{"formula": "BiFeO4", "space_group": "I4_1md", "property": "lattice thermal conductivity", "of": {"temperature_K": 600}, "method": {"name": "the phonons' Boltzmann equation with three-phonon, four-phonon and isotope scattering but none by spins, and wave-like tunnelling between branches, on forces from r²SCAN+U", "program": "The DFT code, phono3py 4.13 and FourPhonon 1.3, with our own scripts for the force constants", "known_error": "In our test of r²SCAN near 300 K on 7 crystals with such strongly damped phonons, it was typically a factor of 1.4 from the measured value, and mostly too low. None of those was a metal or a magnet, or held hydrogen."}, "notes": ["The crystal is taken as perfectly ordered, and any mixing of its elements on one kind of site, as in a solid solution, would usually lower the conductivity, and greatly if their masses differ widely.", "The conductivity is a mean over directions, for the perfect lattice as it is at 0 K, whether or not that survives to this temperature.", "The force constants were fitted to the forces in 118 randomly displaced supercells, without the long-range forces of Born charges, for which the crystal's gap in r²SCAN+U is too narrow.", "The forces are those of the antiferromagnetic state that was calculated, at 0 K. Heat that the spins carry is left out, and so is their scattering of phonons. That scattering would lower the lattice's part, above all where the spins are disordered. In our test at 300 K, MnF₂, MnO and MnTe, and NiO and Fe₂O₃ with a U, came out at 0.7 to 1.4 times their measured conductivities, but Cr₂O₃ at 3.4 times.", "The strongest bonds set the cubic forces' share, which says little of a loosely held atom.", "The carriers' medians are weighted by the heat that each mode carries, and that of the free path needn't be the product of the other two. These medians follow whichever modes still carry the heat, so more scattering can raise them.", "Branches are counted from the lowest at each wavevector.", "The phonons' mesh has 686 wavevectors, and a listed mode's share of the heat is that of all its equivalent wavevectors together. The modes nearest Γ also stand for the longer waves that the mesh misses, so their shares, and those of the lowest frequencies, depend on the mesh.", "Tunnelling between branches is in the conductivity, and is left out of the shares of the heat and of the medians.", "The grains' walls are taken to scatter every phonon. The values by axis within one grain have the bulk crystal's tunnelling.", "An element's sites are numbered in the order in which the structure lists them.", "The heat capacity and the diffusivity too are the vibrations' alone.", "Wavevectors q are in the reciprocal axes of the conventional cell.", "The vibrations are calculated without spin–orbit coupling, which can shift them with such heavy atoms.", "The remaining notes are on the crystal's structure and ground state.", "In our tests on oxides, the gap in r²SCAN with a U missed measured ones by 0.5 eV on average, and was about as often too wide as too narrow.", "r²SCAN+U can choose the wrong magnetic order, or give one to a crystal that really has none."], "caution": "Some of these results are doubtful; see the notes after them.", "values": {"conductivity_W_per_m_K": 5.2, "conductivity_by_axis_W_per_m_K": {"a": 4.9, "b": 4.9, "c": 5.8}, "isotopically_pure_conductivity_W_per_m_K": 5.2, "conductivity_in_100_nm_grains_W_per_m_K": 3.9, "conductivity_by_axis_within_one_100_nm_grain_W_per_m_K": {"a": 3.8, "b": 3.8, "c": 4.1}, "frequency_below_which_heat_is_carried_in_100_nm_grains_cm-1": {"50%": 74, "90%": 223}, "percent_of_heat_by_the_lowest_three_branches_in_100_nm_grains": 66, "lattice_thermal_diffusivity_mm2_per_s": 1.6, "isochoric_heat_capacity_MJ_per_m3_K": 3.19, "heat_carriers": {"median_free_path_nm": 21, "median_speed_km_per_s": 2.8, "median_lifetime_ps": 6.6, "percent_of_heat_capacity_that_carries_half_the_heat": 0.93}, "frequency_below_which_heat_is_carried_cm-1": {"50%": 64, "90%": 179}, "percent_of_heat_by_frequency_cm-1": {"0 to 50": 32, "50 to 100": 43, "100 to 150": 13, "150 to 200": 4, "200 to 250": 3, "250 to 300": 3, "over 300": 3}, "percent_of_heat_by_branch": {"1": 34, "2": 23, "3": 17, "4": 2, "5": 7, "6": 3, "7 to 36": 13}, "modes_that_carry_the_most_heat": [{"branch": 1, "at": "q = (1/7, 0, 1/7)", "equivalent_wavevectors": 8, "frequency_cm-1": 27, "speed_km_per_s": 2.8, "lifetime_ps": 48, "percent_of_heat": 4.2}, {"branch": 2, "at": "q = (1/7, 0, 0)", "equivalent_wavevectors": 4, "frequency_cm-1": 22, "speed_km_per_s": 3.1, "lifetime_ps": 67, "percent_of_heat": 4.1}, {"branch": 3, "at": "q = (0, 0, 1/7)", "equivalent_wavevectors": 2, "frequency_cm-1": 51, "speed_km_per_s": 6.6, "lifetime_ps": 28, "percent_of_heat": 4.1}, {"branch": 1, "at": "q = (1/7, 0, 0)", "equivalent_wavevectors": 4, "frequency_cm-1": 14, "speed_km_per_s": 1.9, "lifetime_ps": 170, "percent_of_heat": 3.9}, {"branch": 3, "at": "q = (1/7, 0, 1/7)", "equivalent_wavevectors": 8, "frequency_cm-1": 64, "speed_km_per_s": 5.7, "lifetime_ps": 11, "percent_of_heat": 3.8}, {"branch": 3, "at": "q = (1/7, 1/7, 1/7)", "equivalent_wavevectors": 8, "frequency_cm-1": 70, "speed_km_per_s": 5.0, "lifetime_ps": 9.2, "percent_of_heat": 2.3}, {"branch": 3, "at": "q = (1/7, 0, 0)", "equivalent_wavevectors": 4, "frequency_cm-1": 46, "speed_km_per_s": 6.2, "lifetime_ps": 9.3, "percent_of_heat": 2.2}, {"branch": 1, "at": "q = (0, 0, 1/7)", "equivalent_wavevectors": 2, "frequency_cm-1": 24, "speed_km_per_s": 3.0, "lifetime_ps": 62, "percent_of_heat": 2.0}], "heat_capacity_weighted_anharmonic_linewidth_percent_of_frequency": 4.1, "cubic_forces_at_classical_thermal_displacements_percent_of_harmonic": 22, "four_phonon_percent_of_heat_carrying_phonons_scattering": 8, "tunnelling_percent_of_conductivity": 10}, "structure": {"cell": {"a": 6.758, "c": 6.381}, "sites": [["Bi", "4a", 0, 0, 0], ["Fe", "4a", 0, 0, 0.4835], ["O", "8b", 0, 0.3015, 0.5004], ["O", "8b", 0, 0.3111, 0.9858]], "relaxed_in": "r²SCAN+U (U = 2.5 eV on Fe)", "starting_structure": "a calculated one from the Open Quantum Materials Database"}, "ground_state": {"method": "r²SCAN+U", "program": "dft", "energy_above_hull_meV_per_atom": 43, "magnetic_order": "antiferromagnetic"}, "notes_on_the_results": {"notes": ["The conductivity would be 8% higher without four-phonon scattering, and 1% higher in the relaxation-time approximation.", "Our own correction for the longest sound waves, which phono3py's mesh samples poorly, gives 13% of the conductivity.", "Tunnelling isn't calculated again for the mean values without four-phonon scattering, with one isotope of each element and in grains, but is held at 0.52 W/(m K).", "By the fitted force constants, the lowest optical mode at Γ is 90 cm⁻¹, moving the atoms mostly perpendicular to c, with 46% of its kinetic energy on Bi, 29% on Fe and 25% on O (19% on O1); and the lowest mode of the waves that double the cell, at the zone-boundary point q = (0, 0, 1), is 60 cm⁻¹, moving the atoms mostly perpendicular to c, with 84% of its kinetic energy on Bi.", "At 600 K its phonons are strongly damped. Heat then also shifts their frequencies, which is left out, and can change the value by a third or more.", "A separate calculation of its harmonic spectrum, by frozen waves, found no imaginary mode at its own wavevectors."]}, "run_times": {"this_property": ["Drawing of randomly displaced supercells: 2 s on 4 vCPUs (AMD EPYC).", "r²SCAN+U single point, 122 runs (spin-polarised): from 40 s (48 atoms, 3×3×3 k-mesh) to 3.9 min (60 atoms, 36 k-points) on 16 vCPUs, summing to 2.5 h.", "phono3py and FourPhonon, phonon Boltzmann transport with three-phonon scattering and randomly sampled four-phonon processes, after a fit of force constants to given forces (12 atoms, 686 three-phonon q-points): 3.8 min on 16 vCPUs (AMD EPYC).", "Together these used 40 vCPU-hours."]}}